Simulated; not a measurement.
{"material": "amorphous Hf₇₉Al₁₅La₆ oxide", "nominal_atomic_percent": {"Al": 5.18, "Hf": 27.29, "La": 2.07, "O": 65.46}, "how_its_cells_were_made": "The learned potential PET-MAD-S 1.6 cooled 6 melts of about 100 atoms (starting temperature 4200 to 4500 K) at 93 to 290 K/ps, with its pressure corrected to DFT's, to 45% of their starting temperature, and then to 300 K in a few ps. VASP, in r²SCAN+rVV10 without spin, then relaxed each glass's atoms and volume at 0 K. Springs kept the hot anions from pairing. So fast a quench leaves more disorder than a real glass has, and the composition may really crystallise or unmix.", "cell": "Number 3 of 6. One cell's values scatter about the glass's.", "atoms_in_the_cell": {"Al": 6, "Hf": 27, "La": 2, "O": 66}, "structure": {"method": "A learned potential's quench, last relaxed in r²SCAN+rVV10 by our DFT code.", "cubic_cell_side_angstrom": 10.658, "positions_angstrom": {"Al": [[1.83, 3.56, 10.26], [9.41, 5.43, 10.54], [9.37, 9.04, 0.55], [10.09, 7.97, 8.28], [8.03, 2.84, 9.49], [8.13, 7.3, 6.08]], "Hf": [[1.97, 9.92, 7.07], [6.31, 1.3, 1.54], [9.74, 4.78, 6.05], [1.37, 6.78, 10.63], [0.98, 10.39, 10.07], [6.38, 7.28, 0.01], [3.77, 7.59, 8.75], [6.65, 10.36, 9.25], [6.65, 4.93, 2.71], [9.6, 6.25, 2.93], [9.01, 10.13, 5.88], [0.01, 2.05, 7.87], [4.72, 4.24, 10.36], [1.06, 7.37, 5.24], [2.53, 4.99, 7.3], [1.17, 2.99, 4.21], [9.95, 2.04, 1.1], [3.6, 1.99, 7.82], [8.35, 2.59, 3.88], [4.68, 7.66, 5.68], [7.04, 8.59, 3.12], [4.04, 9.54, 0.84], [3.1, 1.94, 1.62], [4.54, 3.29, 4.61], [0.84, 9.56, 2.79], [3.56, 10.5, 4.18], [6.0, 0.75, 6.13]], "La": [[3.57, 6.6, 2.66], [6.33, 4.85, 7.35]], "O": [[1.2, 2.8, 1.08], [1.93, 0.92, 8.43], [7.42, 10.59, 7.38], [2.86, 3.49, 5.9], [2.91, 6.71, 4.91], [8.54, 5.83, 7.24], [10.2, 10.63, 1.26], [0.72, 8.26, 7.06], [6.4, 2.98, 3.4], [2.63, 5.01, 0.3], [6.98, 10.48, 2.64], [7.7, 8.94, 10.39], [5.61, 8.35, 1.48], [1.95, 0.92, 3.33], [0.29, 4.76, 4.03], [7.88, 1.06, 5.16], [1.3, 3.63, 8.56], [9.57, 6.68, 5.03], [8.65, 4.44, 2.63], [8.86, 2.9, 7.93], [7.8, 8.75, 4.95], [4.96, 2.92, 1.28], [5.2, 7.8, 3.78], [4.38, 0.45, 2.27], [0.87, 5.7, 6.48], [2.38, 0.17, 0.74], [3.24, 7.65, 0.29], [3.28, 2.53, 10.18], [5.14, 9.73, 5.39], [5.1, 0.75, 8.08], [9.27, 3.67, 10.48], [6.51, 3.72, 9.52], [7.91, 6.11, 0.33], [6.42, 6.98, 6.33], [4.89, 1.35, 4.43], [8.85, 8.46, 7.18], [2.16, 6.36, 8.81], [3.07, 0.78, 6.17], [0.76, 7.49, 3.23], [10.04, 9.27, 9.49], [4.13, 6.2, 7.12], [10.49, 1.44, 9.81], [5.18, 5.12, 4.12], [5.29, 8.75, 9.49], [5.42, 2.76, 6.44], [10.6, 0.25, 6.96], [2.99, 3.33, 3.22], [8.92, 8.2, 2.07], [3.64, 8.71, 7.11], [5.33, 0.28, 0.06], [10.23, 9.82, 4.3], [0.15, 2.94, 5.99], [8.13, 2.08, 1.86], [5.25, 6.14, 9.4], [0.68, 8.56, 0.82], [10.26, 2.19, 3.22], [10.26, 6.58, 9.42], [7.59, 1.27, 10.18], [2.96, 9.06, 2.64], [4.04, 3.95, 8.36], [2.03, 9.27, 5.03], [2.22, 9.13, 9.09], [7.55, 6.55, 3.32], [8.09, 4.03, 5.23], [10.65, 5.78, 1.14], [5.41, 5.6, 1.24]]}}, "density": {"method": "The volume that VASP's r²SCAN+rVV10 gave after the learned potential's quench.", "known_error": "It was 4% from the measured density (root mean square) in 45 oxide glasses and dense films.", "g_per_cm3": 8.66}, "thermal_conductivity": {"method": "Calculated by the harmonic theory of Allen and Feldman, in r²SCAN+rVV10 without spin, by our plane-wave PAW DFT code. That relaxed the cell's atoms again at its volume, to 0.003 eV/Å, and found its force constants by perturbation theory, at 500 eV and Γ. They were interpolated to 4×4×4 wavevectors, with the long-ranged forces of the Born charges. A mode's diffusivity sums its couplings to the others by the heat flux, and we gave that sum's delta function a Gaussian's standard deviation of 1.2 meV, which is four spacings of the lower half of the modes. The modes have Bose–Einstein statistics, and the structure is frozen at every temperature. Anharmonicity, the long free paths of sound waves, any electrons' heat and a film's interfaces are left out.", "known_error": "It usually reads low, and it failed its check on films. For about 55 bulk oxide glasses at room temperature, it gave a median 0.8 of the measured value, and 0.65 to 1.1 for eight in ten. About a quarter of those were measured as diffusivities, which we multiplied by our own heat capacities. For 19 oxide and nitride films the median was 0.8 too, but that range was 0.5 to 1.6, and it predicted the changes between one laboratory's films no better than assuming none. In–Zn and In–Ga–Zn oxides read 0.45 to 0.75, and no oxide of Hf or Zr could be checked. Other temperatures are nearly unchecked, and the cold values can be much lower still, as Si₃N₄'s was at 100 K.", "at_300_k_w_per_m_k": 0.864, "along_x_y_and_z_at_300_k_w_per_m_k": [0.871, 0.832, 0.888], "by_temperature_w_per_m_k": {"100 K": 0.42, "150 K": 0.581, "200 K": 0.705, "250 K": 0.797, "300 K": 0.864, "400 K": 0.948, "500 K": 0.995, "600 K": 1.02}}, "dielectric_response": {"method": "Perturbation theory in r²SCAN+rVV10 by our DFT code, on a shifted 2×2×2 mesh, with the ions' part from the harmonic modes at Γ. One soft mode can dominate that part in a cell.", "known_error": "These weren't themselves checked against measurements. In 356 oxide cells both constants were a median 2% above those of a method in VASP, whose static constant erred by about 25% against measured oxides. That one was 1.6 to 1.8 times too high for five of nine films with much La or Zr, and only 0.4 to 0.6 of the four highest measured constants, those of Nb₂O₅, SrTa₂O₆, LaLuO₃ and a bismuth borate.", "electronic_dielectric_constant": 4.26, "static_dielectric_constant": 19.9, "mean_born_charges_e": {"Al": 3.02, "Hf": 4.96, "La": 4.26, "O": -2.43}}, "notes_on_the_results": {"remarks": ["1 of the 6 melts showed Bragg peaks at first, and ended amorphous only when cooled again, faster."]}, "run_times": ["r²SCAN+rVV10 relaxation, perturbation theory with a field and Allen–Feldman sums in our DFT code (101 atoms): 774 s on 16 vCPUs (AMD EPYC)."]}